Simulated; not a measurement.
{"material": "amorphous SiO₂/largely crystalline HfO₂ with an oxide layer of 75% Ti and 25% Lu", "family": "dipole layers between amorphous silica and largely crystalline hafnia", "design": {"dopant": "Ti", "codopant": "Lu", "share": 25}, "added_cations_1e14_per_cm2": {"Lu": 1.81, "Ti": 5.44}, "method": "Learned potentials made this structure. NEP89 quenched the two films, and PET-MAD relaxed them, and then, with every mass set to 25 u, melted the middle of the stack at 5000 K, held it at 3200 K for 4.5 ps, cooled it to 1400 K in 9 ps and then to 100 K, and relaxed it. r²SCAN at 500 eV (PAW, Γ point, dipole correction) then relaxed it for up to 12 steps, towards 0.12 eV/Å. Atoms tagged 0 stayed where the potentials put them, and those tagged 2 moved as one body. The undoped stacks' and crystalline oxides' values were calculated beforehand in the DFT code, with the same PAW files. A threshold shift is the vacuum step of a blank, which is the same stack with a layer of HfO₂, less this stack's.", "check_against_measurements": "This method missed its check: for six elements, differences between mean shifts were 0.32 V off, where 0.25 was allowed and predicting no change gives 0.44. That supports a large change's direction, and not its size. The other quantities are unchecked. No measured shift was compared for Lu. Measured with Ti alone, in other stacks: about +0.25 V for 1 nm of its oxide (Maeng et al., Applied Physics Letters 96, 082905, 2010).", "limits": "There is no silicon channel, gate metal or fixed charge, and the layer was put at the interface by hand. The potentials have no explicit long-range electrostatics. PET-MAD's energies favour large dipoles more than r²SCAN's do, so it probably exaggerates differences between layers. The slab's free faces can set its gap. The melt's height is fixed by an assumed volume for each oxide, which the added thickness mostly repeats.", "note": "This is one small glass. Its step scatters from glass to glass by 0.6 to 1.2 V, depending on the layer, so only the mean of many is a prediction. A state's shares are as the DFT code divides it among the atoms, and another division would give other shares.", "zero_of_the_shifts": "The blank only adds HfO₂ to HfO₂, which should shift nothing, yet its vacuum step lies 0.26 ± 0.05 V from that of the stack with no layer, for an unknown cause. So the zero of these shifts is unsure by about that much, and those from the blank were mostly more negative than the measured ones. This layer's mean shift is negative from the blank and positive from the stack with no layer, so the calculation doesn't show which way it moves a threshold.", "threshold_shift_of_all_cells_V": {"mean": -0.099, "standard_error": 0.064, "cells": 126, "mean_from_the_stack_with_no_layer": 0.167}, "r2SCAN": {"vacuum_step_hafnia_less_silica_eV": -2.005, "slab_gap_eV": 1.288, "highest_filled_state_shares": {"O": 0.94, "Si": 0.06, "Hf": 0.0, "Lu": 0.0, "Ti": 0.0}, "lowest_empty_state_shares": {"O": 0.21, "Si": 0.0, "Hf": 0.05, "Lu": 0.0, "Ti": 0.74}, "threshold_shift_V": 0.998, "largest_force_left_eV_per_angstrom": 0.111, "dopants": {"Lu": {"effective_coordination_number": 4.79, "oxygen_bond_angstrom": 2.163, "share_of_its_oxygens_on_Si": 0.5, "share_of_its_oxygens_on_Hf": 0.6}, "Ti": {"effective_coordination_number": 4.25, "oxygen_bond_angstrom": 1.86, "share_of_its_oxygens_on_Si": 0.42, "share_of_its_oxygens_on_Hf": 0.54}}, "Si_O_Si_bridges": 38, "oxygens_on_one_Si": 19, "O_O_bonds": 0}, "structure_from_the_learned_potentials": {"cell_angstrom": [10.5, 10.5, 29.0], "elements": "O Si O Si O O O O O O Si O Si O O O O Si O Si O O O Si O O Si O O O O Si Si Si O O Si O Si O O O O O O O Si Si Si O Si O Si Si O Si O O O O Si O Si Si O O O O O O Si O O Hf O O Hf Hf Hf Hf O Hf O O Hf O Hf Hf Hf Hf O Hf O O O Hf O O Hf Hf O O O O O O O O O O O Hf Hf O O O O O Hf O Hf Hf O Hf Hf O O O Hf O O O O O O O Hf O O O O O O O O O Lu Ti O O O O Lu O Ti O O O O Ti O Ti O O O Ti Ti", "tags": "01110011101001001010010001100110000011100011000111010000011110111111101121121222211212222111122112211222212212121121222121121112222112111112121111111111111111111111111", "positions_angstrom": [[3.092, 1.121, 7.609], [9.486, 6.991, 16.365], [4.738, 8.206, 10.733], [6.28, 8.382, 10.923], [2.183, 6.984, 5.817], [3.866, 6.94, 7.858], [1.694, 2.008, 9.742], [1.923, 9.536, 9.001], [0.3, 1.79, 13.868], [9.058, 6.115, 8.527], [4.602, 5.032, 13.364], [5.565, 9.463, 7.45], [1.804, 0.98, 8.574], [9.583, 0.645, 16.283], [3.583, 2.873, 5.795], [0.832, 9.074, 6.456], [7.97, 5.767, 13.941], [8.568, 6.41, 7.016], [3.24, 5.654, 12.701], [7.041, 9.083, 8.012], [3.903, 4.361, 8.092], [0.595, 10.472, 11.868], [1.005, 6.893, 8.129], [4.42, 4.039, 6.577], [9.868, 6.897, 6.127], [8.67, 0.773, 12.482], [7.862, 4.836, 15.276], [9.535, 0.22, 5.448], [8.294, 2.97, 8.077], [10.279, 2.444, 11.435], [8.219, 3.297, 14.919], [8.001, 0.454, 5.981], [0.483, 0.132, 6.183], [3.167, 1.306, 6.004], [6.786, 10.088, 5.243], [8.024, 4.979, 6.394], [0.595, 8.901, 12.172], [5.263, 5.524, 9.828], [6.448, 5.438, 10.936], [7.524, 7.674, 7.258], [7.779, 2.079, 5.802], [0.487, 0.898, 7.629], [7.104, 8.895, 9.577], [7.675, 4.556, 10.253], [7.997, 10.326, 7.51], [5.934, 3.531, 6.784], [3.774, 6.914, 6.214], [8.778, 4.435, 9.052], [10.204, 1.226, 12.505], [0.211, 2.62, 18.51], [7.532, 3.424, 6.726], [8.928, 5.442, 16.346], [3.947, 5.738, 8.965], [5.308, 9.598, 5.853], [4.627, 8.132, 5.502], [0.841, 7.464, 6.605], [4.285, 0.281, 5.436], [10.285, 3.99, 9.407], [6.81, 9.397, 12.055], [5.125, 6.174, 14.384], [0.735, 3.16, 10.41], [4.343, 5.45, 5.75], [1.781, 7.92, 9.326], [2.03, 8.617, 15.019], [7.026, 6.896, 11.299], [7.829, 9.776, 14.418], [2.706, 6.453, 9.864], [1.19, 7.918, 10.914], [3.665, 4.997, 16.554], [1.712, 0.873, 5.371], [7.344, 0.023, 13.048], [6.479, 4.726, 16.134], [3.772, 3.147, 21.751], [6.439, 8.31, 18.108], [10.401, 4.992, 19.473], [8.972, 8.393, 23.705], [3.007, 3.218, 15.954], [10.269, 3.142, 23.333], [2.358, 8.394, 22.232], [5.021, 3.142, 23.335], [6.493, 10.142, 21.943], [6.686, 1.436, 18.418], [5.152, 8.338, 19.698], [9.022, 6.642, 21.747], [9.177, 9.958, 19.686], [8.972, 1.395, 23.705], [10.269, 6.642, 23.333], [10.27, 10.141, 23.334], [7.606, 1.392, 22.23], [1.475, 4.931, 18.145], [2.628, 8.514, 20.06], [4.078, 3.126, 19.657], [10.155, 7.102, 14.888], [9.021, 10.141, 21.748], [3.723, 8.395, 23.708], [6.531, 4.828, 18.252], [10.382, 8.268, 19.739], [3.723, 4.899, 23.709], [2.357, 4.896, 22.234], [3.946, 6.626, 19.615], [1.505, 8.569, 13.474], [0.914, 4.893, 23.755], [3.723, 1.396, 23.708], [8.973, 4.894, 23.706], [1.244, 6.644, 21.944], [4.322, 1.591, 16.012], [9.023, 3.143, 21.747], [6.166, 8.392, 23.753], [0.42, 10.448, 18.724], [6.494, 3.142, 21.944], [10.461, 6.847, 17.689], [5.02, 10.142, 23.334], [1.336, 8.541, 18.275], [7.881, 8.386, 20.129], [6.165, 1.392, 23.756], [5.154, 4.918, 19.807], [1.244, 3.143, 21.946], [1.244, 10.144, 21.945], [7.607, 4.892, 22.23], [8.189, 1.385, 20.021], [2.356, 1.394, 22.234], [9.15, 6.643, 19.622], [4.248, 3.664, 14.222], [7.606, 8.393, 22.23], [4.046, 10.169, 19.677], [2.618, 4.865, 20.03], [5.254, 1.404, 20.006], [3.772, 10.144, 21.75], [5.02, 6.642, 23.333], [6.493, 6.642, 21.943], [3.773, 6.645, 21.749], [1.148, 4.167, 16.265], [7.839, 10.039, 18.191], [0.915, 8.393, 23.757], [7.934, 3.194, 18.126], [2.642, 1.357, 19.98], [9.197, 3.284, 19.645], [7.89, 4.859, 20.108], [5.264, 8.549, 16.386], [0.915, 1.392, 23.757], [5.435, 3.047, 18.105], [6.165, 4.891, 23.755], [9.601, 8.321, 12.405], [7.628, 6.604, 18.344], [1.824, 4.191, 10.993], [1.662, 1.624, 16.435], [10.174, 2.537, 15.656], [8.211, 10.151, 16.129], [8.42, 8.203, 16.575], [3.152, 9.802, 15.104], [5.207, 6.544, 17.874], [6.24, 1.12, 13.412], [6.111, 2.42, 14.929], [5.75, 4.706, 12.234], [4.391, 6.601, 15.982], [5.382, 10.309, 18.124], [1.055, 8.845, 16.295], [2.849, 7.254, 15.352], [2.446, 6.742, 18.227], [1.856, 5.866, 11.628], [2.913, 10.091, 17.892], [9.409, 6.736, 13.29], [0.234, 5.805, 12.471], [2.747, 3.15, 18.098], [6.88, 1.034, 16.392], [1.546, 1.405, 18.205], [4.244, 10.269, 16.432]]}, "structure_after_r2SCAN": {"cell_angstrom": [10.5, 10.5, 29.0], "elements": "O Si O Si O O O O O O Si O Si O O O O Si O Si O O O Si O O Si O O O O Si Si Si O O Si O Si O O O O O O O Si Si Si O Si O Si Si O Si O O O O Si O Si Si O O O O O O Si O O Hf O O Hf Hf Hf Hf O Hf O O Hf O Hf Hf Hf Hf O Hf O O O Hf O O Hf Hf O O O O O O O O O O O Hf Hf O O O O O Hf O Hf Hf O Hf Hf O O O Hf O O O O O O O Hf O O O O O O O O O Lu Ti O O O O Lu O Ti O O O O Ti O Ti O O O Ti Ti", "tags": "01110011101001001010010001100110000011100011000111010000011110111111101121121222211212222111122112211222212212121121222121121112222112111112121111111111111111111111111", "positions_angstrom": [[3.092, 1.121, 7.609], [9.341, 7.055, 16.236], [4.713, 8.117, 10.656], [6.23, 8.344, 10.888], [2.183, 6.984, 5.817], [3.866, 6.94, 7.858], [1.705, 2.028, 9.723], [1.943, 9.531, 8.992], [0.147, 1.414, 13.76], [9.058, 6.115, 8.527], [4.638, 5.007, 13.315], [5.565, 9.463, 7.45], [1.804, 0.98, 8.574], [9.677, 0.61, 16.418], [3.583, 2.873, 5.795], [0.832, 9.074, 6.456], [8.006, 5.69, 13.853], [8.568, 6.41, 7.016], [3.279, 5.642, 12.676], [7.041, 9.083, 8.012], [3.903, 4.361, 8.092], [0.536, 10.42, 11.604], [1.005, 6.893, 8.129], [4.42, 4.039, 6.577], [9.868, 6.897, 6.127], [8.589, 0.741, 12.018], [7.97, 4.759, 15.18], [9.535, 0.22, 5.448], [8.294, 2.97, 8.077], [10.351, 2.502, 11.464], [8.388, 3.24, 14.823], [8.001, 0.454, 5.981], [0.483, 0.132, 6.183], [3.167, 1.306, 6.004], [6.786, 10.088, 5.243], [8.024, 4.979, 6.394], [0.551, 8.883, 12.05], [5.278, 5.482, 9.8], [6.466, 5.423, 10.897], [7.524, 7.674, 7.258], [7.779, 2.079, 5.802], [0.487, 0.898, 7.629], [7.093, 8.915, 9.584], [7.703, 4.542, 10.245], [7.997, 10.326, 7.51], [5.934, 3.531, 6.784], [3.774, 6.914, 6.214], [8.788, 4.427, 9.032], [10.13, 1.126, 12.284], [0.505, 2.627, 18.578], [7.532, 3.424, 6.726], [8.943, 5.461, 16.283], [3.947, 5.738, 8.965], [5.308, 9.598, 5.853], [4.627, 8.132, 5.502], [0.841, 7.464, 6.605], [4.285, 0.281, 5.436], [10.304, 3.997, 9.383], [6.7, 9.315, 12.107], [5.144, 6.116, 14.39], [0.768, 3.19, 10.384], [4.343, 5.45, 5.75], [1.809, 7.916, 9.295], [2.015, 8.64, 14.908], [7.035, 6.882, 11.259], [8.108, 10.025, 14.23], [2.704, 6.432, 9.844], [1.197, 7.871, 10.872], [3.583, 4.941, 16.494], [1.712, 0.873, 5.371], [7.371, 0.05, 12.853], [6.577, 4.548, 16.009], [3.967, 3.077, 21.646], [6.47, 8.26, 17.85], [10.496, 5.014, 19.178], [9.168, 8.324, 23.601], [3.096, 3.122, 15.836], [10.464, 3.072, 23.229], [2.553, 8.325, 22.128], [5.216, 3.073, 23.231], [6.688, 10.073, 21.839], [6.848, 1.359, 18.321], [5.279, 8.256, 19.532], [9.217, 6.572, 21.643], [9.298, 9.894, 19.593], [9.167, 1.326, 23.601], [10.464, 6.572, 23.229], [10.466, 10.072, 23.23], [7.801, 1.323, 22.125], [1.665, 4.706, 18.034], [2.791, 8.434, 19.954], [4.264, 3.039, 19.554], [10.064, 7.206, 14.794], [9.216, 10.072, 21.644], [3.918, 8.326, 23.604], [6.668, 4.77, 18.116], [10.544, 8.224, 19.748], [3.918, 4.83, 23.605], [2.552, 4.826, 22.129], [4.039, 6.569, 19.472], [1.432, 8.641, 13.388], [1.108, 4.823, 23.651], [3.918, 1.326, 23.604], [9.168, 4.824, 23.602], [1.439, 6.575, 21.84], [4.439, 1.538, 15.897], [9.218, 3.073, 21.643], [6.361, 8.322, 23.649], [0.553, 10.407, 18.691], [6.69, 3.072, 21.84], [10.248, 7.174, 17.583], [5.216, 10.072, 23.23], [1.39, 8.477, 18.19], [8.039, 8.337, 20.063], [6.36, 1.323, 23.652], [5.294, 4.87, 19.664], [1.439, 3.073, 21.842], [1.439, 10.075, 21.841], [7.802, 4.823, 22.126], [8.357, 1.329, 19.909], [2.551, 1.324, 22.129], [9.239, 6.641, 19.495], [4.302, 3.623, 14.15], [7.801, 8.324, 22.126], [4.203, 10.08, 19.563], [2.776, 4.746, 19.909], [5.441, 1.305, 19.902], [3.967, 10.074, 21.645], [5.215, 6.572, 23.229], [6.688, 6.572, 21.838], [3.968, 6.576, 21.645], [1.202, 4.002, 16.162], [7.938, 9.933, 18.09], [1.11, 8.323, 23.653], [8.108, 3.127, 18.016], [2.824, 1.278, 19.894], [9.361, 3.262, 19.526], [8.052, 4.813, 19.999], [5.144, 8.475, 16.262], [1.11, 1.322, 23.653], [5.605, 2.968, 18.015], [6.36, 4.822, 23.651], [9.558, 8.3, 12.276], [7.646, 6.593, 18.269], [1.862, 4.214, 10.966], [1.766, 1.518, 16.35], [10.282, 2.365, 15.507], [8.301, 10.17, 16.002], [8.123, 8.153, 16.292], [3.166, 9.802, 14.962], [5.242, 6.458, 17.7], [6.308, 1.172, 13.267], [6.207, 2.406, 14.84], [5.788, 4.689, 12.207], [4.297, 6.579, 15.903], [5.484, 10.265, 17.956], [1.109, 8.879, 16.218], [2.786, 7.232, 15.185], [2.433, 6.66, 18.143], [1.892, 5.885, 11.604], [3.003, 10.037, 17.812], [9.392, 6.725, 13.183], [0.28, 5.81, 12.478], [2.96, 2.991, 17.968], [6.999, 1.006, 16.273], [1.709, 1.296, 18.136], [4.246, 10.228, 16.307]]}, "run_times": ["melt and quench of 2 cells with the learned potential PET-MAD, 64 runs (167 atoms): 2,076 to 5,847 s each on 4 vCPUs (AMD EPYC, Intel Xeon).", "r²SCAN relaxation, 128 runs (167 atoms): 122 to 1,165 s each on 16 vCPUs (AMD EPYC, Intel Xeon).", "HSE06 single point, 4 runs (167 atoms): 754 to 1,381 s each on 16 vCPUs (Intel Xeon)."]}